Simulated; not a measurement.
{"formula": "La2Au4ZnAl3", "space_group": "P-4m2", "property": "optical response and colour of a metal", "method": {"name": "r²SCAN", "program": "dft", "known_error": "In our tests on 21 metals, its reflectance near 633 nm missed the measured one by 4 percentage points in the median, but by 19 to 28 in copper, TiN and AuAl₂, and in an earlier test by 38 in VN."}, "notes": ["The spectrum is that of independent particles, without local fields or spin–orbit coupling. The free electrons' damping isn't calculated, but taken as 0.1 eV. The transitions between bands are smeared by 0.1 eV, and their lifetimes, which would smooth peaks and dips, are left out.", "A reflectance is a flat surface's at normal incidence, and the colour is that of its mirror reflection in daylight. They and ε are means over polarisations. The film is free-standing and has that mean ε, and the sunlight is AM1.5G. The sphere is far smaller than the wavelength, and a value for a range is a mean over photon energy.", "r²SCAN puts the filled d bands of Au too high, so any transitions from them begin too low, in a true metal by some tenths of an eV. r²SCAN misplaces the f levels of La, so the transitions from or to them are unreliable.", "The lowest plasmon is taken as the first energy at which ε₁ rises through zero with an ε₂ under 2, or under 5 if that zero is sharp. The strongest peak of energy loss can lie far higher. Over 8 eV ε₁ often grazes zero, so the plasmon can be many eV wide, and another zero could have counted. Its energy hasn't been tested against measurement."], "values": {"unscreened_plasma_energy_of_free_electrons_eV": 4.23, "least_unscreened_plasma_energy_over_polarisations_eV": 2.75, "polarisation_of_plasmon_and_onset": "across c", "lowest_plasmon_eV": 11.73, "interband_onset_eV": null, "reflectance_percent": {"450 nm": 53, "550 nm": 56, "633 nm": 55, "650 nm": 58}, "permittivity_at_633_nm": {"ε1": -4.4, "ε2": 13}, "interband_ε2": {"0.5 eV": 83, "0.75 eV": 43, "1 eV": 31, "1.25 eV": 27, "1.5 eV": 19, "2 eV": 13, "3 eV": 6.6, "5 eV": 8.2}, "plasmonic_quality_−ε1/ε2_at_633_nm": 0.35, "colour_CIELAB": {"L*": 79, "a*": -2, "b*": 3, "C*": 3}, "sunlight_absorbed_by_an_opaque_piece_percent": 37, "daylight_through_a_10_nm_film_percent": 31, "width_of_hyperbolic_range_eV": 0.0, "absorption_of_a_small_sphere_in_water_um2_per_um3": {"400 to 700 nm": 26, "700 to 1350 nm": 5.4}, "mean_interband_ε2_from_800_to_2500_nm": 36}, "structure": {"cell": {"a": 4.471, "c": 10.401}, "sites": [["La", "2g", 0, 0.5, 0.2533], ["Au", "1a", 0, 0, 0], ["Au", "1b", 0.5, 0.5, 0], ["Au", "2g", 0, 0.5, 0.6302], ["Zn", "1c", 0.5, 0.5, 0.5], ["Al", "1d", 0, 0, 0.5], ["Al", "2g", 0, 0.5, 0.8724]], "relaxed_in": "r²SCAN", "starting_structure": "a calculated one from the Alexandria database"}, "ground_state": {"method": "r²SCAN", "program": "dft", "energy_above_hull_meV_per_atom": 7, "magnetic_order": "none"}, "notes_on_the_results": {"notes": ["The free electrons' plasma energy is 4.23 eV (4.8 across c and 2.7 along c). The plasmon is given for light polarised across c, where the crystal conducts best. That polarisation's ε₁ first rises through zero at 3.19 eV, but with an ε₂ of 6.0 that is too damped to count as a plasmon. The lowest zero that is sharp, or has little loss, is the plasmon at 11.73 eV.", "Up to 8 eV, the mean ε₂ of the transitions between bands has a local peak of 9.9 at 4.1 eV. For light polarised across c, the ε₂ of the transitions between bands is already over 1 at 0.3 eV, the lowest energy that is looked at, so no onset is given. A clear window, in which it stays under 1 just above the plasmon, is looked for only where the plasmon lies under 5 eV.", "At 633 nm, depending on the polarisation, it reflects 54% across c and 57% along c, a contrast of 3 points.", "Between 0.5 and 5 eV, a small sphere of it in water absorbs with its most prominent peak at 3.06 eV, where its cross-section for each volume is 46 μm² per μm³ and ε is −1.9 + 6.1i for the polarisation that absorbs most. By 5 eV that cross-section has risen further, to 63. The sphere's plasmon needs ε₁ near −3.5 and a small ε₂.", "From 4.25 eV to 5.06 eV, ε₁ is negative for one polarisation and positive for another, and that is the widest of several such stretches. But to count as hyperbolic it has to be larger in size than ε₂ in both, and no such range is 0.05 eV wide. Within that stretch it comes nearest at 4.80 eV, where ε is −2.5 + 8.2i across c and 2.0 + 8.0i along c."]}, "run_times": {"this_property": ["r²SCAN single point with independent-particle optics (10 atoms, 294 k-points, 147-point k-mesh for the optics, 147 bands, k·p interpolation between the k-points): 90 s on 4 vCPUs (AMD EPYC)."]}}